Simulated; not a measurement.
{"formula": "K3Co2Br8", "space_group": "R-3m", "property": "magnetic ordering temperature, exchange couplings and magnons", "method": {"name": "r²SCAN linear response, with a classical Monte Carlo", "program": "The DFT code and UppASD 6.0.2", "known_error": "For each of ten metals of 3d elements in our tests, it gave too high an ordering temperature, by a factor of up to two, and for SrFeO₃ by four."}, "notes": ["These values belong to the calculated collinear order, which may well not be the real one, and another order would have others.", "The spins are turned slightly, with all the electrons free to relax, and the energy is mapped on E = −Σ J e·e over pairs of unit vectors, so a positive J favours parallel spins.", "The response is on a k-mesh of 121 points, with 272 empty bands and a smearing of 0.1 eV.", "The response leaves out the U with which the crystal was relaxed.", "The model leaves out anisotropy, which can hold a collinear order against a small gain.", "The Curie–Weiss temperature is much rougher than an ordering temperature, and can have the wrong sign where couplings compete.", "A coupling's neighbours are the number of such pairs that an atom of its first site has, on average.", "An element's sites are numbered as they come in the structure.", "The remaining notes are on the crystal's structure and ground state.", "r²SCAN+U+rVV10 can choose the wrong magnetic order, or give one to a crystal that really has none."], "caution": "Some of these results are doubtful; see the notes after them.", "values": {"neel_temperature_K": null, "mean_field_temperature_K": null, "curie_weiss_temperature_K": 2.3, "model_keeps_the_order": false, "magnon_bandwidth_meV": null, "mean_spins_with_what_they_induce_μB": {"Co": 3.52}, "chief_couplings": [{"pair": "Co–Co", "distance_Å": 5.32, "neighbours": 1, "spins": "opposed", "J_meV": 10.0}, {"pair": "Co–Co", "distance_Å": 5.69, "neighbours": 3, "spins": "parallel", "J_meV": 0.7}, {"pair": "Co–Co", "distance_Å": 7.23, "neighbours": 6, "spins": "parallel", "J_meV": -1.9}]}, "structure": {"cell": {"a": 7.226, "c": 27.6}, "sites": [["K", "3a", 0, 0, 0], ["K", "6c", 0, 0, 0.2044], ["Co", "6c", 0, 0, 0.4035], ["Br", "6c", 0, 0, 0.3179], ["Br", "18h", 0.1587, 0.8413, 0.1034]], "relaxed_in": "r²SCAN+U+rVV10 (U = 2.3 eV on Co)", "starting_structure": "a calculated one from the Alexandria database"}, "ground_state": {"method": "r²SCAN+U+rVV10", "program": "dft", "energy_above_hull_meV_per_atom": 85, "magnetic_order": "antiferromagnetic", "kind_of_order_is_decided_in_this_method": false}, "notes_on_the_results": {"notes": ["An oxide or a halide without a gap is often a false metal, whose couplings can be far from the real crystal's.", "In this calculation it is a metal. The moments on Br1 (0.10 μB) and Br2 (0.12 μB) count as induced, and not as spins.", "All of one atom's couplings add up to: Co −19.2 meV. In such a sum each counts as positive where it favours this order. The model fades them out between 7 and 14 Å, and each sum is of the faded ones, though the chief couplings are given whole. In the model, parallel spins lie 9.9 meV per spin below this order, with the structure held.", "Cooled in UppASD, the model ends in a spiral or canted state, 17 meV per spin below this order. In that state the Co–Co pairs at 5.32 Å that are opposed in this order have a mean cosine of +1.00, and the Co–Co pairs at 7.23 Å that are parallel in this order have a mean cosine of −0.49.", "In a classical Monte Carlo (UppASD) the cooled state orders at 14 K, against 61 K in mean field. Since that state isn't the collinear order that was calculated, neither of its temperatures is given as a value. Couplings from small turns may not hold so far from the calculated order, so they suggest only that turning some spins would lower it. In one direction the order has next to no stiffness, so the Monte Carlo's figure depends much on the shape of the sample that was simulated, and isn't given as a value.", "The remaining notes are on the crystal's structure and ground state.", "The magnetic order is undecided, since the lowest states are too close to rank with confidence.", "The crystal comes out as a metal with its U, which suits insulators: a U favours moments, and an order of charges or orbitals that would open a gap can be missed."]}, "run_times": {"this_property": ["r²SCAN single point (26 atoms, 25 k-points, spin-polarised, light settings): 12 s on 16 vCPUs (AMD EPYC).", "r²SCAN single point with exchange couplings (26 atoms, 121 k-points, spin-polarised): 13 min on 32 vCPUs (Intel Xeon).", "UppASD, classical Heisenberg Monte Carlo temperature scan with the model's ground state (4 spins and 104 couplings per cell, supercells of some thousands of spins): 50 s on 16 vCPUs (Intel Xeon).", "Together these used 7.0 vCPU-hours."]}}